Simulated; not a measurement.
{"formula": "BaV2O6", "space_group": "C222", "property": "infrared spectrum", "method": {"name": "r²SCAN, from the harmonic vibrations at Γ and the Born charges", "program": "dft", "known_error": "In our tests of r²SCAN on 200 measured infrared and Raman lines of 41 crystals, half of the frequencies were within 1.6% and nine in ten within 7%, soft ones worst, but no intensity was compared with a measurement."}, "notes": ["By symmetry, the optical modes are 18A, seen in Raman spectra alone; and 19B1 + 20B2 + 21B3, seen in both Raman and infrared spectra.", "The lines are at their harmonic, transverse frequencies. Stability away from Γ wasn't calculated. Only some are described one by one, mostly the strongest. Intensities are areas, averaged over directions and for a mole of the formula as it's written. A relative one has the largest as 100, and is null where symmetry forbids the line. Brackets give the direction of the field that is absorbed. Only the main shares of the kinetic energy are given. A line with no motion named may still stretch bonds.", "The remaining notes are on the crystal's structure and ground state.", "In our tests on thirteen oxides of pentavalent V, the gap in r²SCAN was from 13% narrower than the measured one to 30% wider, and more often wider."], "caution": "Some of these results are doubtful; see the notes after them.", "structure": {"cell": {"a": 8.479, "b": 12.665, "c": 7.929}, "sites": [["Ba", "2a", 0, 0, 0], ["Ba", "4h", 0, 0.1638, 0.5], ["V", "4k", 0.25, 0.25, 0.9345], ["V", "8l", 0.176, 0.4265, 0.2599], ["O", "4j", 0, 0.5, 0.2469], ["O", "8l", 0.094, 0.2257, 0.8178], ["O", "8l", 0.1671, 0.0009, 0.7005], ["O", "8l", 0.1686, 0.3401, 0.4122], ["O", "8l", 0.2242, 0.3668, 0.0613]], "relaxed_in": "r²SCAN", "starting_structure": "a calculated one from the Materials Project"}, "values": {"infrared_active_lines": 60, "strongest_line_cm-1": 705, "its_intensity_km_per_mol": 1887, "total_intensity_km_per_mol": 8498, "highest_polar_longitudinal_frequency_cm-1": 1031, "lines": [{"frequency_cm-1": 3, "symmetry": "B2 (∥ b)", "relative_intensity": 1, "raman_active": true, "kinetic_energy": "Ba 72%, O 21%"}, {"frequency_cm-1": 705, "symmetry": "B2 (∥ b)", "relative_intensity": 100, "raman_active": true, "kinetic_energy": "O 83%, V 17%", "motion": "stretches V–O"}, {"frequency_cm-1": 706, "symmetry": "B3 (∥ a)", "relative_intensity": 38, "raman_active": true, "kinetic_energy": "O 83%, V 17%", "motion": "stretches V–O"}, {"frequency_cm-1": 853, "symmetry": "B1 (∥ c)", "relative_intensity": 92, "raman_active": true, "kinetic_energy": "O 76%, V 24%", "motion": "stretches V–O"}, {"frequency_cm-1": 856, "symmetry": "B3 (∥ a)", "relative_intensity": 65, "raman_active": true, "kinetic_energy": "O 69%, V 31%", "motion": "stretches V–O"}, {"frequency_cm-1": 911, "symmetry": "B3 (∥ a)", "relative_intensity": 36, "raman_active": true, "kinetic_energy": "O 67%, V 33%", "motion": "stretches V–O"}, {"frequency_cm-1": 915, "symmetry": "B2 (∥ b)", "relative_intensity": 32, "raman_active": true, "kinetic_energy": "O 70%, V 30%", "motion": "stretches V–O"}, {"frequency_cm-1": 951, "symmetry": "B2 (∥ b)", "relative_intensity": 9, "raman_active": true, "kinetic_energy": "O 67%, V 33%", "motion": "stretches V–O"}, {"frequency_cm-1": 987, "symmetry": "B3 (∥ a)", "relative_intensity": 10, "raman_active": true, "kinetic_energy": "O 93%", "motion": "stretches V–O"}, {"frequency_cm-1": 1002, "symmetry": "A", "relative_intensity": null, "raman_active": true, "kinetic_energy": "O 77%, V 23%", "motion": "stretches V–O"}], "all_absorbing_lines_cm-1": [3, 41, 47, 59, 65, 73, 83, 83, 87, 90, 91, 97, 118, 118, 120, 124, 129, 140, 146, 148, 170, 172, 176, 205, 240, 243, 259, 260, 260, 268, 287, 295, 298, 316, 321, 323, 334, 357, 361, 370, 397, 410, 453, 517, 519, 528, 705, 706, 838, 853, 856, 897, 911, 915, 922, 951, 959, 982, 987, 987], "their_relative_intensities": [1, 0, 1, 0, 0, 0, 0, 0, 0, 1, 2, 1, 0, 3, 3, 0, 0, 2, 3, 2, 1, 2, 0, 0, 0, 1, 0, 0, 0, 0, 0, 0, 0, 0, 3, 0, 0, 3, 6, 3, 0, 0, 3, 2, 6, 0, 100, 38, 0, 92, 65, 4, 36, 32, 5, 9, 3, 2, 5, 10]}, "ground_state": {"method": "r²SCAN", "program": "dft", "energy_above_hull_meV_per_atom": 0, "magnetic_order": "none"}, "notes_on_the_results": {"notes": ["The second strongest line, at 853 cm⁻¹, is 92% as strong as the strongest, so a small error could make them change places.", "The Born charges, as means over directions and each element's atoms, are 3.04 for Ba, 4.00 for V and −1.84 for O.", "The polar mode at 3 cm⁻¹ is so soft that a small error in the forces would move it far.", "The lowest vibration at Γ, at 3 cm⁻¹, is too near zero to tell whether the crystal would distort.", "The stiffness against its softest strain is too small, or too uncertain, to tell whether the structure is mechanically stable.", "The remaining notes are on the crystal's structure and ground state.", "Only estimates put some other structures of this formula higher, so one may still be lower. They rest partly on a stored DFT result in the DFT code's r²SCAN+rVV10, shifted by a fit to the scale of the DFT code's r²SCAN, and partly on a structure that a learned potential relaxed, and DFT didn't."]}, "run_times": {"this_property": ["r²SCAN DFPT Γ-point phonons, permittivity and Born charges with their ground state (27 atoms, 3×3×3 k-mesh): 11 min on 16 vCPUs (AMD EPYC)."]}}